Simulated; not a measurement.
{"formula": "NH4MnAs3S6", "space_group": "R3", "property": "electronic permittivity and Born charges", "method": {"name": "HSE06 perturbation theory, with the ions held, on the structure from r²SCAN, in its magnetic order and averaged over that order's domains", "program": "dft", "known_error": "In our tests of HSE06 on 15 magnetic insulators, beside four in which it gave no value or didn't finish, the electronic permittivity was typically 6% from the measured one, and no crystal's mean error was much over 10%, except in two compounds of Eu, whose values were 20 and 51% too high, but no tested crystal was molecular or hydrogen-bonded."}, "notes": ["The indices and the reflectance, at normal incidence, hold well below the gap and above the vibrations, and the polarisability is by Clausius and Mossotti's relation. A single permittivity is a mean over directions, and the single index and the reflectance follow from the mean electronic permittivity. The principal indices are listed lowest first, and the birefringence is their spread.", "Tensors have x along a and y in the plane of a and b, and a Born tensor is that of the atom at its site's listed position, with a row for each direction of the field. An element's sites are numbered in the structure's order.", "The structure's stability wasn't tested in HSE06.", "The remaining notes are on the crystal's structure and ground state.", "r²SCAN can choose the wrong magnetic order, or give one to a crystal that really has none."], "caution": "Some of these results are doubtful; see the notes after them.", "values": {"electronic_permittivity": 5.55, "refractive_index": 2.36, "principal_refractive_indices": [2.198, 2.431, 2.431], "birefringence": 0.233, "reflectance_below_the_gap": 0.163, "electronic_polarisability_Å3_per_formula_unit": 39.6, "electronic_permittivity_tensor": [[5.91, 0, 0], [0, 5.91, 0], [0, 0, 4.83]], "born_charges_e": [{"site": "N", "mean": -0.86, "tensor": [[-1.01, 0.07, 0], [-0.07, -1.01, 0], [0, 0, -0.55]]}, {"site": "H1", "mean": 0.54, "tensor": [[0.47, 0.16, 0], [-0.16, 0.47, 0], [0, 0, 0.68]]}, {"site": "H2", "mean": 0.59, "tensor": [[0.41, -0.41, 0.11], [-0.22, 1.02, -0.16], [0.02, -0.11, 0.33]]}, {"site": "Mn", "mean": 2.34, "tensor": [[2.19, 0.52, 0], [-0.52, 2.19, 0], [0, 0, 2.65]]}, {"site": "As", "mean": 2.04, "tensor": [[2.12, 0.16, 0.02], [0.42, 2.77, -0.99], [-0.25, -0.67, 1.24]]}, {"site": "S1", "mean": -1.61, "tensor": [[-1.87, -0.64, 0.24], [-0.81, -1.6, -0.31], [0.36, -0.16, -1.35]]}, {"site": "S2", "mean": -1.7, "tensor": [[-2.28, -0.62, 0.32], [-0.4, -1.67, -0.38], [-0.2, -0.45, -1.15]]}]}, "structure": {"cell": {"a": 9.262, "c": 11.117}, "sites": [["N", "3a", 0, 0, 0], ["H", "3a", 0, 0, 0.0922], ["H", "9b", 0.0488, 0.1214, 0.9707], ["Mn", "3a", 0, 0, 0.3807], ["As", "9b", 0.15, 0.4415, 0.3285], ["S", "9b", 0.0454, 0.8108, 0.5488], ["S", "9b", 0.1305, 0.4156, 0.9282]], "relaxed_in": "r²SCAN", "starting_structure": "a measured one from the Crystallography Open Database"}, "ground_state": {"method": "r²SCAN", "program": "dft", "energy_above_hull_meV_per_atom": 0, "magnetic_order": "antiferromagnetic"}, "notes_on_the_results": {"notes": ["Those differ slightly, which adds to the error of any difference between the runs, and can by itself fail a check.", "The field's first k-mesh was too coarse, so HSE06's response is from a finer one.", "The remaining notes are on the crystal's structure and ground state.", "Without a U, the gap in r²SCAN of a compound with moments on an open d shell can be several times too narrow."]}, "run_times": {"this_property": ["HSE06 single point (30 atoms, 8 k-points, spin-polarised): 62 s on 16 vCPUs (Intel Xeon).", "HSE06 DFPT permittivity and Born charges with their ground state (30 atoms, 8 k-points, spin-polarised): 28 min on 32 vCPUs (Intel Xeon).", "PBEsol+U single point, 2 runs (30 atoms, spin-polarised): 13 s (16 k-points) and 16 s (64 k-points) on 16 vCPUs (AMD EPYC).", "PBEsol+U single point with band energies, 3 runs (30 atoms, 64 k-points, spin-polarised): from 48 s (bands at 45 k-points) to 55 s (bands at 85 k-points) on 16 vCPUs (AMD EPYC), summing to 2.6 min.", "PBEsol+U DFPT permittivity and Born charges with their ground state (30 atoms, 8 k-points, spin-polarised): 75 s on 16 vCPUs (AMD EPYC).", "PBEsol+U DFPT permittivity and Born charges with their ground state (30 atoms, 24 k-points, further k-points of its own for the field's response, spin-polarised): 2.8 min on 16 vCPUs (AMD EPYC).", "HSE06 DFPT permittivity and Born charges with their ground state (30 atoms, 40 k-points, further k-points of its own for the field's response, spin-polarised): 72 min on 32 vCPUs (Intel Xeon).", "Together these used 55 vCPU-hours."]}}